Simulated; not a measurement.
{"formula": "TiSi", "space_group": "Pnma", "property": "dilute substitutional solute", "of": {"solute": "Sc"}, "method": {"name": "r²SCAN supercell, relaxed in a fixed cell and corrected for its strain", "program": "dft", "known_error": "In pure non-magnetic metals, plain r²SCAN missed 22 measured heats of solution by 0.13 eV on average and up to 0.5, 32 changes of volume by 0.6 Å³ and up to 3.8, with transition metals' the worst, and 18 bindings with a vacancy by 0.07 eV and up to 0.2, and all three heats at saturation were 0.3 to 0.7 eV too high; no compound was checked."}, "notes": ["One atom of Sc took the place of one of Ti or Si in a supercell of 64 atoms that repeats every 10.0 Å, and the atoms were relaxed in the fixed cell. Each of two unlike sites was calculated.", "No site between the atoms was calculated. Each relaxation kept its starting symmetry, so a lower form with less would have been missed. Zero-point motion and the entropy of vibrations are left out."], "values": {"replaces": "Ti", "heat_of_solution_from_its_element_eV": -1.3, "chemical_potential_of_the_replaced_atom_for_that_heat_from_its_element_eV": -1.54, "heat_of_solution_at_saturation_eV": 0.39, "change_of_volume_Å3_per_solute_atom": 5.8}, "structure": {"cell": {"a": 6.508, "b": 3.631, "c": 4.99}, "sites": [["Ti", "4c", 0.1759, 0.25, 0.1284], ["Si", "4c", 0.044, 0.25, 0.6448]], "relaxed_in": "r²SCAN", "starting_structure": "a calculated one from the Materials Project"}, "ground_state": {"method": "r²SCAN", "program": "dft", "energy_above_hull_meV_per_atom": 0, "magnetic_order": "none"}, "notes_on_the_results": {"notes": ["Its heat of solution on Ti is −1.30 eV, counted from hcp Sc (space group P6_3/mmc, ferromagnetic in r²SCAN, unlike the real metal; the moments lower it by about 40 meV per atom), so dissolving it gives off heat. That is for the growth of the host that favours the solute most, with a chemical potential, counted from the element at 0 K, of −1.54 eV for Ti, in equilibrium with solid TiSi₂ from the Materials Project. It would be 2.96 eV on Si, in the growth that favours each. At saturation the heat on Ti is 0.39 eV, with chemical potentials, counted from the elements at 0 K, of −1.32 eV for Sc and −1.17 eV for Ti, in equilibrium with solid ScSi from the Materials Project. The higher that is, the less dissolves.", "Relaxing moves the nearest atoms: 7 Si by 0.04 Å outwards on average. By the cell's stress and the host's bulk modulus, each atom of Sc would swell the crystal by 5.8 Å³, or 39% of a mean atom's volume. For the fixed cell's strain, 0.01 eV has been taken off its energy there. The Sc has next to no moment."]}, "run_times": {"this_property": ["Choice of a supercell: 2 s on 16 vCPUs (Intel Xeon).", "r²SCAN single point, 3 runs (8 atoms, 1,152 k-points): 18 to 19 s each on 4 vCPUs (AMD EPYC), summing to 55 s.", "r²SCAN single point, 4 runs (64 atoms): from 75 s (3×3×3 k-mesh, spin-polarised) to 2.4 min (144 k-points) on 16 vCPUs (AMD EPYC), summing to 7.8 min.", "r²SCAN relaxation in a fixed cell, 4 runs (64 atoms, 3×3×3 k-mesh): from 45 s (4 steps) to 86 s (7 steps) on 16 vCPUs, summing to 4.2 min.", "Together these used 3.3 vCPU-hours.", "Its runs, timed or not, include those on the perfect crystal, but not any shared ones behind its elements' energies and its competing phases."]}}